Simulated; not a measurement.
{"formula": "RbGdO2", "space_group": "R-3m", "property": "Mössbauer parameters", "of": {"nucleus": "155Gd"}, "method": {"name": "r²SCAN", "program": "dft", "known_error": "In our tests its isomer shifts missed 17 measured ones by 0.02 mm/s on average, of a range of 0.7."}, "notes": ["The parameters are for atoms at rest. Velocities are for the γ ray of 86.5 keV. The coupling is eQVzz, for the ground level's tabulated quadrupole moment Q of +1270 mb (Stone, IAEA, INDC(NDS)-0833, 2021).", "The isomer shift is against a source in SmPd₃, from the density at the nucleus by a straight line that is fitted to the measured shifts of 17 sites. Thirteen of those sites are in closely related silicides, and none is in an oxide. In our tests on three metals, Vzz was 0.4 to 1.6 times the measured one.", "Spin–orbit coupling is left out, which can move the gradients at and beside Gd. In our tests it moved some heavy elements' by next to nothing, and Bi's in Bi₂Se₃ by over half.", "The gradients are those of the magnetic state, whose order, uneven filling of the orbitals or slight distortion can give a site a gradient or an asymmetry that the structure's symmetry forbids.", "The remaining notes are on the crystal's structure and ground state.", "The gap in r²SCAN is typically 20 to 30% too narrow, by our tests.", "r²SCAN can choose the wrong magnetic order, or give one to a crystal that really has none."], "structure": {"cell": {"a": 3.542, "c": 19.568}, "sites": [["Rb", "3a", 0, 0, 0], ["Gd", "3b", 0, 0, 0.5], ["O", "6c", 0, 0, 0.2261]], "relaxed_in": "r²SCAN", "starting_structure": "a measured one from the Crystallography Open Database"}, "values": {"sites": {"Gd": {"isomer_shift_mm_per_s": 0.51, "quadrupole_coupling_mm_per_s": 8.34, "Vzz_1e21_V_per_m2": 18.9, "asymmetry": 0.0, "Vzz_axis": "along c"}}}, "ground_state": {"method": "r²SCAN", "program": "dft", "energy_above_hull_meV_per_atom": 0, "magnetic_order": "antiferromagnetic"}, "notes_on_the_results": {"notes": ["No hyperfine field is given, since in our tests at Eu and Gd its contact part was 3 to 8 times the whole measured field."]}, "run_times": {"this_property": ["r²SCAN single point with electric field gradients (8 atoms, 392 k-points, spin-polarised): 24 s on 16 vCPUs (AMD EPYC)."]}}